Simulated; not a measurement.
{"film": "amorphous In–Ga–Zn oxide (In:Ga:Zn = 5:1:6)", "defect": "one added H", "series": "Added H atoms in amorphous In–Ga–Zn oxide (In:Ga:Zn = 5:1:6), from site to site", "method": "Plane-wave PAW DFT in our DFT code, at the one k-point (¼, ¼, ¼) and at the film's own fixed lattice. r²SCAN found the structures, with the middle of a smooth cutoff at 330 eV in the searches and then at 540 eV. HSE06, DD-PBE0 and HISS are single points at those structures, at 510 eV. DD-PBE0 has 1/ε∞ = 0.256 of exact exchange, by the film's calculated ε∞, and HISS is a double range-separated hybrid. An even number of electrons was relaxed without spin, and then tested for a lower magnetic state in r²SCAN, but in the hybrids only at saddles with a narrow gap. \"HSE06, relaxed\" is no single point, but has each structure converged again in HSE06. At each charge DFT relaxed starting structures about the site, and for a full shell that stayed there a learned potential proposed more. The lowest form at the site was taken, which needn't be the lowest in the cell. Where hops were searched, it then settled, step by step, into any lower minimum that it reaches with its electrons kept, either over less than 0.2 eV or, if that minimum is no hop away, by a way no higher than its lowest hop. Values are for the settled form unless they say otherwise. H was searched throughout one sphere, of radius 3.5 Å about an O, so its forms lie at different places. At +1 it's a hydroxyl. At −1 it was searched as H⁻ on metal, and separately as a hydroxyl beside two electrons that metals trap within 4.2 Å of the H, and a level takes the lower of those in each method unless it says otherwise. That second search mostly began by drawing two metals together as the O between them made way. It had no learned potential, hops or settling, so how fast its form arises is unknown, and charge 0 wasn't started from it. A hop moves an O or H by over 1.5 Å to another site, or changes what an H is bonded to. It keeps any trapped electrons at every minimum and saddle on its way, and in r²SCAN has a barrier back of at least 0.15 eV. Its barrier is r²SCAN's highest saddle over the start, with no zero-point energy or correction for images. Where it has several, those within 0.1 eV of that one were tested too, and some lower ones, as where its prefactor is large. Its rate adds the waiting time over any of them that lengthens the wait by a quarter or more in some method. An untested one may still be the slowest. A rate is along that one way, and counts no time in any minimum but the start. A hop's end may fall further. A single hop may be undone, so these aren't the activation energies of diffusion. Climbing-image nudged elastic bands (NEBs) ran towards the likeliest neighbouring minima. A saddle was sought at each hump, and any that converged was relaxed down both sides, until saddles, or NEBs with no hump, joined the two ends, or a few rounds had run. The lowest hops found are given, with each sort of end in turn. Rates are from harmonic transition-state theory with quantum modes and no thermal expansion, times Skodje and Truhlar's tunnelling factor for a parabolic barrier. A prefactor is one saddle's rate divided by exp(−barrier/kT), so it includes the zero-point energy, which the barrier leaves out. Every method's rate has r²SCAN's prefactor, in which any other mode within 15 cm⁻¹ of zero counts as 15. The modes are the whole cell's, at the lower cutoff. Structures and charges are r²SCAN's. In, Ga and Zn count as bonded to O within 2.65, 2.35 and 2.5 Å, and to H within 2.45, 2.2 and 2.25. A bond to O is broken or made if it passes that by 0.15 Å on both sides. Coordinates are in Å from the O, the vacant site, the H or the middle of two H.", "film's_making": "The film is modelled by 7 cubic, periodic and stoichiometric cells of 162 atoms, with no surface and no hydrogen of their own. A learned potential cooled each from a melt, at 10 K/ps from 1,900 to 700 K, at no pressure. 1 more of this film's cells was dropped for beginning to crystallise. r²SCAN relaxed the cells to zero pressure, though a cube keeps a shear stress of about 1 GPa, and aged them: it put a vacancy (neutral, and +2) or a proton at each O, or a hydride beside each metal atom, relaxed, undid that and relaxed again, and kept any form that was over 0.04 eV lower with no O–O or metal–metal bond. A wider search can still find lower ones. A sputtered or ALD film isn't made so, and its structure may differ.", "known_errors": "At 34 sites r²SCAN's search was repeated with twice the effort and another seed. Of their 50 lowest barriers, 37 stayed within 0.05 eV. The rest moved by a median of 24%, and three several-fold, mostly as the defect began in another form. At the full cutoff and with opposite finite differences, 12 hops' r²SCAN prefactors moved by 0.08 of a decade (root mean square; 20%), but the harmonic approximation itself wasn't tested. Converged again in cells eight times as large, in r²SCAN at the lower cutoff, 61 barriers moved by 0.10 eV (root mean square; 12% of their mean), and most where the defect rearranges the film widely. Nine more had saddles whose filled level lay over r²SCAN's conduction edge or within 0.3 eV of it, and at least four of those ionised. Even with their electrons kept at the defect, the nine fell by 25% on average (17% in HSE06 at those structures), and two by over 75%. At the same structures, 31 r²SCAN barriers differed in VASP by 0.05 eV (root mean square; 6%). Against the RPA at the same structures, 36 barriers of defects with H were on average 12% lower in r²SCAN, and 7 to 8% in HSE06 and DD-PBE0, while HISS's scattered by 12%. For 24 of bare vacancies, the root mean square difference was 5% in HSE06 and DD-PBE0, 10% in r²SCAN and 14% in HISS. ", "lab_check": "We found no measurement of single hops in a film, or of H⁻'s, so only H⁺'s long-range diffusion was tested. For H⁺ in crystalline In₂O₃, HSE06's diffusivity at 450 °C was 6 times the measured one, within our bar of 30 times, but its activation energy was 44% (0.21 eV) too high, which misses our bar of 25%. In amorphous InGaZnO₄, HSE06's diffusivity (a geometric mean of eight cells) was off from four measured ones by a factor of 12 (from the logarithms' root mean square), within the bar of 30, being about 12 times too low at 100 °C and 19 times too high at 400. Its activation energy was 54% (0.44 eV) over the slope through those four, which misses the bar of 25%, and the other methods' were 46 to 68% over. The search was widened after the first comparison, in which HSE06 had a factor of 14 and 61%. The four are from one study, by way of a later paper's figure, of films rich in H whose ratio we took to be 1:1:1, and don't lie on one line: deuterium's slope up to 200 °C is 0.89 eV, and H's from 300 °C is 1.29. In crystalline ZnO, where we set no bar as measured slopes disagree, HSE06's diffusivity at 300 °C was about 85 times two measured ones, which traps may lower. Models of films' anneals and transistors' drift that were built on like calculations have missed their tests against measurements.", "cell": {"atoms": "In30 Ga6 Zn36 O90", "side_Å": 12.78, "film's_density_g/cm³": 6.14}, "site": "cell 3, site 79, an O that was chosen at random, apart from its cell's others", "charges": [{"charge": "+1", "start": {"hydrogen_is": "a hydroxyl", "hydrogen": [{"nearest_O_Å": 0.998, "next_O_Å": 1.73, "between_those_O_Å": 2.71, "nearest_O's_metals": "Zn at 2.10 Å (4 O), In at 2.28 Å (5 O), In at 2.36 Å (6 O)", "Bader_charge_e": 0.62}]}, "search": "12 relaxations at neighbouring places, 32 NEBs and 38 saddles, after pooling with another search in this cell", "hops": [{"hop": "the proton moves to another O", "saddles_on_the_way": 3, "at_the_highest": "H turns on its O", "H_moves_Å": [2.69], "film's_change": {"furthest_move": "In by 1.43 Å", "move_over_0.5_Å": "2 In, 3 O and 1 Zn", "bonds_broken": "8 In–O and 2 Zn–O", "bonds_made": "2 In–O and 2 Zn–O"}, "saddle": {"its_unstable_mode_moves_most": "H", "hydrogen": [{"nearest_O_Å": 0.962, "next_O_Å": 2.48, "between_those_O_Å": 3.1, "nearest_O's_metals": "Zn at 2.00 Å (4 O), In at 2.16 Å (5 O)", "Bader_charge_e": 0.55}], "atoms_within_3.5_Å_of_the_moving_H_xyz": "H 0.00 0.00 0.00; O -0.39 0.81 0.34; Zn 0.05 2.29 -0.93; O 2.07 -0.98 0.95; In 0.27 -2.37 0.89; In -1.89 0.52 1.87; O -0.93 -1.36 2.23; O 0.33 -2.61 -1.15; O -1.99 -1.12 -2.13; O -1.71 2.19 -1.80; In 3.42 -0.23 -0.58; O 2.49 -0.44 -2.40", "imaginary_wavenumber_cm⁻¹": 412}, "end": {"hydrogen_is": "a hydroxyl", "hydrogen": [{"nearest_O_Å": 0.999, "next_O_Å": 1.78, "between_those_O_Å": 2.75, "nearest_O's_metals": "Zn at 1.98 Å (4 O), Zn at 2.01 Å (5 O), Zn at 2.06 Å (4 O)", "Bader_charge_e": 0.61}]}, "end_over_the_start_eV": {"r²SCAN": 0.58, "HSE06": 0.42, "DD-PBE0": 0.41, "HISS": 0.24}, "barrier_eV": {"r²SCAN": 0.8, "HSE06": 0.66, "DD-PBE0": 0.64, "HISS": 0.43, "HSE06, relaxed": 0.66}, "barrier's_range_across_methods": {"eV": 0.37, "percent_of_their_mean": 59}, "zero-point_change_eV": 0.07, "other_saddles_that_slow_it": [{"over_r²SCAN's_highest_eV": {"r²SCAN": -0.14, "HSE06": -0.14, "DD-PBE0": -0.13, "HISS": -0.1}, "imaginary_wavenumber_cm⁻¹": 40, "zero-point_change_eV": 0.07, "prefactor_THz": {"100 °C": 0.3, "250 °C": 0.47, "400 °C": 0.58}}], "rates": {"100 °C": {"prefactor_THz": 0.5, "log10_of_the_rate_per_second": {"r²SCAN": 0.8, "HSE06": 2.8, "DD-PBE0": 3.0, "HISS": 5.9, "HSE06, relaxed": 2.8}, "range_in_decades": 5.0, "H's_rate_over_D's": 1.4}, "250 °C": {"prefactor_THz": 0.75, "log10_of_the_rate_per_second": {"r²SCAN": 4.1, "HSE06": 5.5, "DD-PBE0": 5.7, "HISS": 7.7, "HSE06, relaxed": 5.5}, "range_in_decades": 3.5, "H's_rate_over_D's": 1.3}, "400 °C": {"prefactor_THz": 0.93, "log10_of_the_rate_per_second": {"r²SCAN": 5.9, "HSE06": 7.0, "DD-PBE0": 7.1, "HISS": 8.6, "HSE06, relaxed": 7.0}, "range_in_decades": 2.7, "H's_rate_over_D's": 1.2}}, "notes": ["At the end, relaxing in HSE06 led to another structure, with a move of 1.0 Å, so that has no value.", "Its rates, and H's over D's (in r²SCAN), count the other saddle given too, while the barrier and the prefactor beside them are those of r²SCAN's highest alone. A height over it is from single points at both saddles, as the search left them, with spin tested only at a narrow gap. Relaxed HSE06 takes HSE06's."]}, {"hop": "the proton moves to another O", "saddles_on_the_way": 1, "H_moves_Å": [2.95], "film's_change": {"furthest_move": "In by 1.29 Å", "move_over_0.5_Å": "2 In, 2 Zn and 1 O", "bonds_broken": "4 In–O and 1 Zn–O", "bonds_made": "3 In–O and 1 Zn–O"}, "saddle": {"its_unstable_mode_moves_most": "H", "hydrogen": [{"nearest_O_Å": 1.231, "next_O_Å": 1.24, "between_those_O_Å": 2.4, "nearest_O's_metals": "Zn at 2.11 Å (4 O), In at 2.11 Å (5 O), In at 2.23 Å (5 O)", "Bader_charge_e": 0.61}], "atoms_within_3.5_Å_of_the_moving_H_xyz": "H 0.00 0.00 0.00; O -0.56 -1.06 -0.28; O 0.55 1.07 -0.28; Zn -0.01 0.13 -1.94; In -2.09 -1.47 1.29; In 2.54 1.23 0.64; O -2.92 0.39 0.82; Zn 0.44 3.04 -0.61; Zn 0.29 -0.03 3.13; In -0.04 -3.08 -0.59; O -1.82 0.16 -2.58; O 1.99 -2.65 0.14; O 1.77 1.12 2.59; O 3.24 0.08 -1.19; Zn -3.30 0.29 -1.07", "imaginary_wavenumber_cm⁻¹": 1132}, "end": {"hydrogen_is": "a hydroxyl", "hydrogen": [{"nearest_O_Å": 0.969, "next_O_Å": 2.46, "between_those_O_Å": 2.8, "nearest_O's_metals": "Zn at 2.00 Å (4 O), Zn at 2.03 Å (4 O), In at 2.34 Å (6 O)", "Bader_charge_e": 0.57}]}, "end_over_the_start_eV": {"r²SCAN": 0.38, "HSE06": 0.31, "DD-PBE0": 0.3, "HISS": 0.18, "HSE06, relaxed": 0.3}, "barrier_eV": {"r²SCAN": 0.89, "HSE06": 0.84, "DD-PBE0": 0.84, "HISS": 0.8, "HSE06, relaxed": 0.83}, "barrier's_range_across_methods": {"eV": 0.08, "percent_of_their_mean": 10}, "zero-point_change_eV": -0.1, "rates": {"100 °C": {"prefactor_THz": 780.0, "log10_of_the_rate_per_second": {"r²SCAN": 2.9, "HSE06": 3.6, "DD-PBE0": 3.6, "HISS": 4.0, "HSE06, relaxed": 3.6}, "range_in_decades": 1.1, "H's_rate_over_D's": 6.1}, "250 °C": {"prefactor_THz": 210.0, "log10_of_the_rate_per_second": {"r²SCAN": 5.8, "HSE06": 6.3, "DD-PBE0": 6.3, "HISS": 6.6, "HSE06, relaxed": 6.3}, "range_in_decades": 0.8, "H's_rate_over_D's": 3.3}, "400 °C": {"prefactor_THz": 120.0, "log10_of_the_rate_per_second": {"r²SCAN": 7.4, "HSE06": 7.8, "DD-PBE0": 7.8, "HISS": 8.0, "HSE06, relaxed": 7.8}, "range_in_decades": 0.6, "H's_rate_over_D's": 2.5}}}, {"hop": "the proton moves to another O", "saddles_on_the_way": 3, "H_moves_Å": [3.8], "film's_change": {"furthest_move": "In by 1.29 Å", "move_over_0.5_Å": "2 In, 3 Zn and 2 O", "bonds_broken": "3 In–O and 2 Zn–O", "bonds_made": "2 In–O and 1 Zn–O"}, "saddle": {"its_unstable_mode_moves_most": "H", "hydrogen": [{"nearest_O_Å": 1.163, "next_O_Å": 1.28, "between_those_O_Å": 2.39, "nearest_O's_metals": "Zn at 1.95 Å (4 O), Zn at 2.00 Å (4 O), Zn at 2.12 Å (4 O)", "Bader_charge_e": 0.61}], "atoms_within_3.5_Å_of_the_moving_H_xyz": "H 0.00 0.00 0.00; O -0.13 0.65 -0.96; O 0.66 -0.58 0.93; Zn 1.81 0.85 -0.14; Zn -0.27 -0.96 -2.14; Zn -2.16 1.01 0.64; O -2.69 -0.68 0.13; O -0.24 -2.61 -1.03; Zn -0.96 2.34 -1.44; In -0.55 -0.81 2.76; O -1.40 1.08 2.39; In 1.38 -2.53 0.90; Zn -1.96 -2.44 -0.18; O 2.28 2.01 1.24; O 2.59 1.19 -1.88", "imaginary_wavenumber_cm⁻¹": 762}, "end": {"hydrogen_is": "a hydroxyl", "hydrogen": [{"nearest_O_Å": 1.013, "next_O_Å": 1.63, "between_those_O_Å": 2.63, "nearest_O's_metals": "Zn at 1.94 Å (4 O), Zn at 2.05 Å (4 O), Zn at 2.07 Å (4 O)", "Bader_charge_e": 0.61}]}, "end_over_the_start_eV": {"r²SCAN": 0.63, "HSE06": 0.52, "DD-PBE0": 0.51, "HISS": 0.31, "HSE06, relaxed": 0.51}, "barrier_eV": {"r²SCAN": 0.91, "HSE06": 0.82, "DD-PBE0": 0.81, "HISS": 0.71, "HSE06, relaxed": 0.8}, "barrier's_range_across_methods": {"eV": 0.2, "percent_of_their_mean": 24}, "zero-point_change_eV": -0.08, "other_saddles_that_slow_it": [{"over_r²SCAN's_highest_eV": {"r²SCAN": -0.1, "HSE06": -0.16, "DD-PBE0": -0.17, "HISS": -0.28}, "imaginary_wavenumber_cm⁻¹": 412, "zero-point_change_eV": 0.07, "prefactor_THz": {"100 °C": 0.5, "250 °C": 0.75, "400 °C": 0.93}}, {"over_r²SCAN's_highest_eV": {"r²SCAN": -0.24, "HSE06": -0.3, "DD-PBE0": -0.3, "HISS": -0.37}, "imaginary_wavenumber_cm⁻¹": 40, "zero-point_change_eV": 0.07, "prefactor_THz": {"100 °C": 0.3, "250 °C": 0.47, "400 °C": 0.58}}], "rates": {"100 °C": {"prefactor_THz": 340.0, "log10_of_the_rate_per_second": {"r²SCAN": 0.8, "HSE06": 2.7, "DD-PBE0": 2.9, "HISS": 4.9, "HSE06, relaxed": 3.0}, "range_in_decades": 4.1, "H's_rate_over_D's": 1.5}, "250 °C": {"prefactor_THz": 150.0, "log10_of_the_rate_per_second": {"r²SCAN": 4.1, "HSE06": 5.5, "DD-PBE0": 5.6, "HISS": 7.2, "HSE06, relaxed": 5.6}, "range_in_decades": 3.1, "H's_rate_over_D's": 1.4}, "400 °C": {"prefactor_THz": 97.0, "log10_of_the_rate_per_second": {"r²SCAN": 5.9, "HSE06": 6.9, "DD-PBE0": 7.0, "HISS": 8.4, "HSE06, relaxed": 7.1}, "range_in_decades": 2.5, "H's_rate_over_D's": 1.3}}, "notes": ["Its rates, and H's over D's (in r²SCAN), count the other saddles given too, while the barrier and the prefactor beside them are those of r²SCAN's highest alone. A height over it is from single points at both saddles, as the search left them, with spin tested only at a narrow gap. Relaxed HSE06 takes HSE06's."]}, {"hop": "the proton moves to another O", "saddles_on_the_way": 2, "H_moves_Å": [2.29], "film's_change": {"furthest_move": "In by 0.69 Å", "move_over_0.5_Å": "1 In", "bonds_broken": "1 In–O", "bonds_made": "1 In–O"}, "saddle": {"its_unstable_mode_moves_most": "H", "hydrogen": [{"nearest_O_Å": 1.165, "next_O_Å": 1.3, "between_those_O_Å": 2.46, "nearest_O's_metals": "Ga at 1.93 Å (4 O), In at 2.12 Å (5 O), In at 2.47 Å (6 O)", "Bader_charge_e": 0.62}], "atoms_within_3.5_Å_of_the_moving_H_xyz": "H 0.00 0.00 0.00; O 0.68 0.70 0.64; O -0.62 -0.82 -0.80; In -2.50 -0.16 -0.10; In 1.62 -1.51 1.22; In 1.99 1.42 -0.86; Zn 0.33 -0.66 -2.61; O 2.69 -0.79 -0.54; O -2.22 1.94 -0.02; Ga 1.40 1.36 2.31; O 1.11 1.08 -2.66; O -2.50 0.13 2.06; O 0.52 -3.15 0.69; In -0.69 -3.07 -0.99", "imaginary_wavenumber_cm⁻¹": 820}, "end": {"hydrogen_is": "a hydroxyl", "hydrogen": [{"nearest_O_Å": 0.993, "next_O_Å": 1.74, "between_those_O_Å": 2.73, "nearest_O's_metals": "Zn at 2.15 Å (4 O), In at 2.17 Å (6 O), In at 2.28 Å (6 O)", "Bader_charge_e": 0.61}]}, "end_over_the_start_eV": {"r²SCAN": 0.75, "HSE06": 0.76, "DD-PBE0": 0.76, "HISS": 0.77, "HSE06, relaxed": 0.75}, "barrier_eV": {"r²SCAN": 1.04, "HSE06": 1.06, "DD-PBE0": 1.07, "HISS": 1.1, "HSE06, relaxed": 1.06}, "barrier's_range_across_methods": {"eV": 0.06, "percent_of_their_mean": 5}, "zero-point_change_eV": -0.13, "rates": {"100 °C": {"prefactor_THz": 460.0, "log10_of_the_rate_per_second": {"r²SCAN": 0.6, "HSE06": 0.3, "DD-PBE0": 0.2, "HISS": -0.2, "HSE06, relaxed": 0.4}, "range_in_decades": 0.8, "H's_rate_over_D's": 4.4}, "250 °C": {"prefactor_THz": 140.0, "log10_of_the_rate_per_second": {"r²SCAN": 4.1, "HSE06": 3.9, "DD-PBE0": 3.8, "HISS": 3.6, "HSE06, relaxed": 3.9}, "range_in_decades": 0.6, "H's_rate_over_D's": 2.8}, "400 °C": {"prefactor_THz": 77.0, "log10_of_the_rate_per_second": {"r²SCAN": 6.1, "HSE06": 5.9, "DD-PBE0": 5.9, "HISS": 5.7, "HSE06, relaxed": 6.0}, "range_in_decades": 0.4, "H's_rate_over_D's": 2.2}}}]}, {"charge": "−1", "start": {"hydrogen_is": "H on metal", "hydrogen": [{"nearest_O_Å": 2.59, "its_metals": "Zn at 1.66 Å (3 O), In at 2.03 Å (4 O)", "Bader_charge_e": -0.48}]}, "search": "62 relaxations at neighbouring places, 18 NEBs and 23 saddles", "ionising": "It can give electrons to the conduction band, as it becomes a hydroxyl. In r²SCAN the lowest such way found has its top 1.11 eV over the start. That is only an upper bound, and has no rate, since the band lies well over its true edge at this k-point.", "hops": "None with a converged saddle and its electrons trapped all the way was found within about 2.5 eV, which doesn't show that there is none."}], "note_on_the_runs": "A run of rough relaxations has up to four, with the time of all and the steps of the longest.", "run_times": ["rough r²SCAN relaxations of a search, in our DFT code, 20 runs (163 atoms): 145 to 549 s each on 8 vCPUs (AMD EPYC).", "rough r²SCAN bands, with their saddles and descents, in our DFT code, 50 runs (163 atoms): 193 to 2,166 s each on 8 vCPUs (AMD EPYC).", "a rough r²SCAN saddle and its descents, in our DFT code, 2 runs (163 atoms): 432 to 603 s each on 4 vCPUs (AMD EPYC 9755).", "r²SCAN saddle search and single point, in our DFT code, 5 runs (163 atoms): 226 to 452 s each on 8 vCPUs (AMD EPYC).", "single points in HSE06, DD-PBE0, HISS, with the search for lower states, in our DFT code, 3 runs (163 atoms): 37 to 68 s each on one H100.", "HSE06 saddle search and single point, in our DFT code, 2 runs (163 atoms): 32 to 38 s each on one H100.", "r²SCAN relaxation and single point, in our DFT code, 4 runs (163 atoms): 210 to 356 s each on 8 vCPUs (AMD EPYC).", "single points in HSE06, DD-PBE0, HISS, with the search for lower states, in our DFT code, 5 runs (163 atoms): 36 to 50 s each on one H200.", "HSE06 relaxation and single point, in our DFT code, 3 runs (163 atoms): 20 to 26 s each on one H200.", "the whole cell's rough r²SCAN force constants, by finite differences, in our DFT code, 3 runs (163 atoms): 182 to 205 s each on one H200.", "the whole cell's rough r²SCAN force constants, by finite differences, in our DFT code, 4 runs (163 atoms): 171 to 187 s each on one H100.", "HSE06 saddle search and single point, in our DFT code, 2 runs (163 atoms): 33 s each on one H200.", "HSE06 relaxation and single point, in our DFT code (163 atoms): 22 s on one H100.", "single points in r²SCAN, HSE06, DD-PBE0, HISS, with the search for lower states, in our DFT code, 4 runs (163 atoms): 41 to 55 s each on one H100."]}